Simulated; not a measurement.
{"formula": "C4H10Cl2FeN2", "space_group": "C2/c", "property": "refractive index and optical absorption", "method": {"name": "r²SCAN+rVV10 by independent particles, moved to HSE06's gap, without excitons, local fields, phonons or spin–orbit coupling", "program": "dft", "known_error": "We have no test on magnets, and in our tests on 54 other crystals with direct gaps over 1.2 eV, it missed the refractive index measured below the gap by 3% on average."}, "notes": ["The onsets share the error of HSE06's gap. In our tests on 44 magnetic insulators of 3d metals, HSE06 missed the measured gap, mostly an edge of absorption, by 0.7 eV on average, and was usually too wide.", "Coordinates of k are in the reciprocal axes of the conventional cell.", "The remaining notes are on the crystal's structure and ground state.", "Without a U, the gap in r²SCAN+rVV10 of a compound with moments on an open d shell can be several times too narrow.", "r²SCAN+rVV10 can choose the wrong magnetic order, or give one to a crystal that really has none."], "caution": "Some of these results are doubtful; see the notes after them.", "values": {"refractive_index_at_long_wavelengths": 1.62, "electronic_permittivity": 2.62, "refractive_index_at_589_nm": 1.63, "refractive_index_at_589_nm_by_polarisation": {"at 17° from a": 1.62, "along b": 1.63, "at 16° from c": 1.66}, "birefringence_at_long_wavelengths": 0.036, "birefringence_at_589_nm": 0.04, "abbe_number": 56, "onset_of_direct_absorption_at_1_per_μm_eV": 3.77, "onset_above_band_gap_eV": 0.02, "onset_of_direct_absorption_at_10_per_μm_eV": 6.86, "direct_absorption_at_589_nm_per_μm": 0, "efficiency_of_an_ideal_solar_cell_0.5_μm_thick_by_direct_absorption_percent": 0.3}, "structure": {"cell": {"a": 9.336, "b": 12.829, "c": 6.363, "beta": 91.49}, "sites": [["N", "8f", 0.1484, 0.1703, 0.4277], ["H", "8f", -0.0072, 0.2768, 0.5236], ["H", "8f", 0.1078, 0.3226, 0.326], ["H", "8f", 0.145, 0.1307, 0.5675], ["H", "8f", 0.168, 0.41, 0.6646], ["H", "8f", 0.1969, 0.2874, 0.7862], ["Fe", "4e", 0, 0.072, 0.25], ["C", "8f", 0.1035, 0.2783, 0.4724], ["C", "8f", 0.2008, 0.3296, 0.6375], ["Cl", "8f", 0.1475, 0.0721, 0.9266]], "relaxed_in": "r²SCAN+rVV10", "starting_structure": "a measured one from the Crystallography Open Database"}, "ground_state": {"method": "r²SCAN+rVV10", "program": "dft", "energy_above_hull_meV_per_atom": 138, "magnetic_order": "ferromagnetic", "kind_of_order_is_decided_in_this_method": false}, "notes_on_the_results": {"notes": ["Every transition is moved up by 2.77 eV, which makes the least direct gap 3.76 eV, as in HSE06. That is also its band gap, to within 0.02 eV.", "The transition across r²SCAN+rVV10's least direct gap, at the zone-boundary point k = (0, 1, 0), is weak: its Kane energy 2|p|²/m is 0.01 eV, as a mean over polarisations. That is summed over the 2 transitions within about 0.03 eV of the lowest. No transition at that point up to 3.0 eV higher has a mean Kane energy of 1 eV.", "Some polarisation reaches 1 per μm at 3.76 eV, but from 4.36 to 4.94 eV none does, and only at 6.57 eV do they all. The first polarisation lies at 8° from c and the last at 23° from a, 82° apart. In between, the strongest absorption falls back to 0.00 per μm, at 4.47 eV.", "Up to 11 eV, the mean ε₂, smoothed, has peaks of 0.19 at 4.2 eV, 1.5 at 7.7 eV and 1.5 at 9.1 eV.", "The shift exceeds the gap that it corrects, so the strength of the absorption near the edge is uncertain. Where that absorption is strong, the index is uncertain too, even at long wavelengths. In a magnet one shift for all transitions is crude, and those within an ion's own shell, which colour many such crystals, are missing. Its magnetic order, with its orbitals, has less symmetry than the given structure, and so adds to any difference between polarisations. Domains, or warmth, would average that part out.", "A weaker band lies below the main absorption, and the onset at 1 per μm may be either's.", "The remaining notes are on the crystal's structure and ground state.", "The magnetic order is undecided, since an order that lay near or below parallel spins in rougher runs has no final run on this structure."]}, "run_times": {"this_property": ["HSE06 single point with band energies (38 atoms, 24 k-points, bands at 4 k-points, spin-polarised): 1.9 min on 16 vCPUs (AMD EPYC).", "r²SCAN+rVV10 single point with independent-particle optics, 2 runs (38 atoms, 96 k-points, spin-polarised): 99 s (1 k-point for the optics, 56 empty bands) and 15 min (103 empty bands) on 16 vCPUs (AMD EPYC).", "Together these used 5.1 vCPU-hours."]}}